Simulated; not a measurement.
{"material": "amorphous Ta₁₆Zr₁₅La₅Te₆₄ oxide", "nominal_atomic_percent": {"La": 1.64, "O": 67.27, "Ta": 5.24, "Te": 20.95, "Zr": 4.91}, "how_its_cells_were_made": "The learned potential PET-MAD-S 1.6 cooled 6 melts of about 100 atoms (starting temperature 2800 to 3300 K) at 62 to 73 K/ps, with its pressure corrected to DFT's, to 45% of their starting temperature, and then to 300 K in a few ps. VASP, in r²SCAN+rVV10 without spin, then relaxed each glass's atoms and volume at 0 K. Springs kept the hot anions from pairing. So fast a quench leaves more disorder than a real glass has, and the composition may really crystallise or unmix.", "cell": "Number 3 of 6. One cell's values scatter about the glass's.", "atoms_in_the_cell": {"La": 1, "O": 66, "Ta": 5, "Te": 21, "Zr": 5}, "structure": {"method": "A learned potential's quench, last relaxed in r²SCAN+rVV10 by our DFT code.", "cubic_cell_side_angstrom": 11.31, "positions_angstrom": {"La": [[1.74, 10.32, 0.16]], "O": [[0.41, 6.0, 8.29], [5.78, 1.9, 1.37], [10.06, 9.42, 9.55], [6.92, 11.21, 0.42], [3.3, 6.31, 4.07], [2.59, 3.46, 4.05], [6.17, 11.09, 5.75], [1.33, 0.27, 9.57], [2.13, 5.66, 10.52], [5.65, 2.26, 6.44], [8.26, 7.06, 0.11], [9.17, 6.86, 8.82], [7.71, 3.03, 3.76], [10.8, 3.3, 4.91], [3.13, 8.59, 10.77], [9.04, 1.72, 1.51], [1.32, 7.99, 1.49], [0.91, 5.64, 5.23], [5.26, 2.99, 4.1], [0.91, 3.8, 7.03], [3.77, 0.86, 4.49], [0.28, 2.77, 2.2], [8.45, 5.47, 2.51], [4.81, 4.47, 1.63], [3.69, 9.12, 7.04], [1.3, 8.7, 8.51], [8.58, 9.68, 5.22], [10.48, 8.29, 6.93], [5.17, 0.14, 8.55], [11.15, 9.99, 3.16], [9.48, 3.77, 7.58], [3.95, 3.22, 10.95], [10.1, 7.79, 1.82], [9.63, 7.32, 4.42], [7.23, 0.38, 3.6], [7.1, 5.3, 9.55], [4.87, 6.52, 10.86], [6.36, 5.7, 4.37], [5.57, 9.08, 1.04], [3.2, 2.1, 8.53], [4.4, 4.73, 6.13], [11.12, 4.62, 0.36], [0.46, 5.93, 2.62], [10.45, 1.1, 8.1], [2.67, 10.97, 2.23], [2.29, 4.71, 1.67], [6.24, 6.45, 1.74], [7.65, 9.8, 8.09], [2.43, 9.71, 4.63], [1.44, 10.94, 6.78], [10.16, 1.11, 3.68], [8.94, 2.87, 10.03], [1.88, 2.13, 0.38], [11.24, 7.16, 10.66], [11.06, 0.08, 0.92], [6.17, 8.58, 5.8], [4.73, 4.61, 8.88], [5.06, 8.14, 3.54], [0.76, 3.31, 9.53], [8.52, 0.39, 9.96], [5.69, 6.62, 7.18], [7.22, 3.94, 0.67], [8.36, 1.74, 5.99], [5.42, 8.66, 9.19], [6.12, 2.46, 9.88], [4.12, 0.3, 11.2]], "Ta": [[10.98, 7.84, 8.89], [1.92, 5.17, 3.74], [0.96, 6.12, 0.61], [6.89, 1.73, 4.99], [4.5, 1.48, 9.65]], "Te": [[9.77, 11.16, 2.24], [8.82, 5.61, 10.21], [0.1, 2.65, 0.2], [2.1, 0.13, 3.93], [1.1, 1.23, 8.03], [3.38, 3.08, 1.47], [5.88, 4.77, 7.43], [1.88, 9.11, 6.53], [6.8, 9.89, 4.39], [1.75, 4.67, 8.68], [8.18, 7.24, 2.05], [8.22, 9.85, 9.9], [9.9, 2.98, 3.15], [8.82, 2.09, 8.24], [3.97, 7.52, 9.52], [10.74, 4.68, 6.25], [8.88, 7.92, 6.01], [0.16, 8.03, 3.13], [4.68, 7.61, 1.74], [3.94, 2.73, 5.48], [5.35, 0.02, 1.44]], "Zr": [[5.05, 6.82, 5.15], [5.58, 4.55, 10.86], [6.54, 4.41, 2.77], [7.61, 1.92, 0.07], [5.64, 9.8, 7.51]]}}, "density": {"method": "The volume that VASP's r²SCAN+rVV10 gave after the learned potential's quench.", "known_error": "It was 4% from the measured density (root mean square) in 45 oxide glasses and dense films.", "g_per_cm3": 6.01}, "thermal_conductivity": {"method": "Calculated by the harmonic theory of Allen and Feldman, in r²SCAN+rVV10 without spin, by our plane-wave PAW DFT code. That relaxed the cell's atoms again at its volume, to 0.003 eV/Å, and found its force constants by perturbation theory, at 500 eV and Γ. They were interpolated to 4×4×4 wavevectors, with the long-ranged forces of the Born charges. A mode's diffusivity sums its couplings to the others by the heat flux, and we gave that sum's delta function a Gaussian's standard deviation of 0.98 meV, which is four spacings of the lower half of the modes. The modes have Bose–Einstein statistics, and the structure is frozen at every temperature. Anharmonicity, the long free paths of sound waves, any electrons' heat and a film's interfaces are left out.", "known_error": "It usually reads low, and it failed its check on films. For about 55 bulk oxide glasses at room temperature, it gave a median 0.8 of the measured value, and 0.65 to 1.1 for eight in ten. About a quarter of those were measured as diffusivities, which we multiplied by our own heat capacities. For 19 oxide and nitride films the median was 0.8 too, but that range was 0.5 to 1.6, and it predicted the changes between one laboratory's films no better than assuming none. In–Zn and In–Ga–Zn oxides read 0.45 to 0.75, and no oxide of Hf or Zr could be checked. Other temperatures are nearly unchecked, and the cold values can be much lower still, as Si₃N₄'s was at 100 K.", "at_300_k_w_per_m_k": 0.59, "along_x_y_and_z_at_300_k_w_per_m_k": [0.551, 0.584, 0.635], "by_temperature_w_per_m_k": {"100 K": 0.32, "150 K": 0.424, "200 K": 0.498, "250 K": 0.551, "300 K": 0.59, "400 K": 0.64, "500 K": 0.668, "600 K": 0.685}}, "dielectric_response": {"method": "Perturbation theory in r²SCAN+rVV10 by our DFT code, on a shifted 2×2×2 mesh, with the ions' part from the harmonic modes at Γ. One soft mode can dominate that part in a cell.", "known_error": "These weren't themselves checked against measurements. In 356 oxide cells both constants were a median 2% above those of a method in VASP, whose static constant erred by about 25% against measured oxides. That one was 1.6 to 1.8 times too high for five of nine films with much La or Zr, and only 0.4 to 0.6 of the four highest measured constants, those of Nb₂O₅, SrTa₂O₆, LaLuO₃ and a bismuth borate.", "electronic_dielectric_constant": 4.64, "static_dielectric_constant": 21.0, "mean_born_charges_e": {"La": 4.77, "O": -2.36, "Ta": 6.07, "Te": 4.46, "Zr": 5.42}}, "run_times": ["r²SCAN+rVV10 relaxation, perturbation theory with a field and Allen–Feldman sums in our DFT code (98 atoms): 830 s on 16 vCPUs (AMD EPYC)."]}